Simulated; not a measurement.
{"title": "In in place of Ga, by its depth in GaSb(110)", "sort": "surface segregation", "process": "epitaxy on GaSb from the vapour, or its doping, pretreatment or contamination", "equation": "In (deep) + Ga (shallow) → In (shallow) + Ga (deep)", "surface": "GaSb(110): unreconstructed, and the face of cleavage rather than the usual one of growth. It is clean.", "series": [{"series": "surface segregation, as the crystal changes (dopant: In; its sublattice: cation sites; face: (110); cover: none)", "what_changes": "the crystal", "here": "GaSb"}, {"series": "surface segregation, as the dopant changes (its sublattice: cation sites; crystal: GaSb; face: (110); cover: none)", "what_changes": "the dopant", "here": "In"}], "method": {"slab": "The slab has 9 atomic layers, and was built at the bulk's r²SCAN+rVV10 lattice constants. Its lowest layer is held, as is the underside's ending of H. The top's reconstruction and cover were chosen, and weren't tested against others. The dopant was relaxed from the lattice's sites. No other form, such as an interstitial, was searched for. For this record DFT relaxed all but the 24 held atoms of the slab's 120 (Ga₅₃InSb₅₄H₁₂), in a periodic cell of 12.95 by 12.21 Å at 90° (1.58 nm²) that is 32.5 Å high.", "dft": "Plane-wave PAW DFT in our DFT code, with a cutoff of 510 eV (around which the plane waves fade out), a 2×2 mesh of k-points shifted from Γ by 0.5 and 0.5 of a step, Gaussian smearing of 0.02 eV and a dipole correction. Structures were converged on r²SCAN+rVV10's own forces, to 0.03 eV/Å unless a doubt says otherwise, by our optimiser, in which a learned potential only chooses the next point. Each energy is then a single point with a search for lower electronic states, magnetic ones included. The values in HSE06-D3(BJ), rev-vdW-DF2 and RPBE are such single points on r²SCAN+rVV10's structures, and not those methods' own minima or saddles. RPBE has no dispersion term, so can put a state that dispersion binds, as it does a large adsorbed molecule, far too high.", "search": "Each slab was relaxed by DFT from the built lattice, with no search for rebuilt forms, so a lower form may exist."}, "known_errors": ["This sort of step missed our check against measurements. Against 6 measured segregation enthalpies on Si(001) and Ge(001), r²SCAN+rVV10 was off by 0.29 eV on average (53% of their mean size), and too low in 4. On the same structures the error was 0.30 eV (53%) in HSE06-D3(BJ), 0.26 eV (47%) in rev-vdW-DF2, 0.28 eV (51%) in RPBE. Of 9 differences over 0.3 eV between those cases, r²SCAN+rVV10 had the right sign in 8, and was off by 0.39 eV (72%) on average. The references are all one laboratory's, from growth that may not have reached equilibrium, and no compound was checked.", "On our structures, mostly of non-metals, VASP's single points repeated 133 of r²SCAN+rVV10's barriers to 0.008 eV on average (1% of their mean size), and 159 reaction energies to 0.012 eV (1%). A finer k-mesh moved such values by under 0.01 eV on average (under 1%), and by 0.17 eV at most.", "Segregation energies can depend more on the k-mesh than that average, where the dopant gives a carrier. A dopant can also give its carrier to the surface's own states, and its energy then needn't have levelled off by the deep reference's layer.", "Energies are electronic ones, extrapolated to no smearing, with no zero-point, thermal or entropy terms and no spin–orbit coupling. They hold for this slab and coverage, and the slab's size wasn't varied for this case."], "values": [{"quantity": "segregation energy to the top atomic layer", "definition": "The neutral slab's energy with the In atom there, less that with it in the sixth atomic layer, so it's negative where the shallower site is favoured. There is one In atom to 158 Å² of the face, so neither state is the dilute bulk's.", "eV": {"r²SCAN+rVV10": -0.19, "HSE06-D3(BJ)": -0.17, "rev-vdW-DF2": -0.19, "RPBE": -0.21}, "agreement": "The slab's 3 methods with dispersion agree on the sign, and span 0.02 eV, or 11% of r²SCAN+rVV10's value. RPBE, without dispersion, has the same sign as r²SCAN+rVV10."}, {"quantity": "segregation energy to the second atomic layer", "definition": "As for the value before, at this site.", "eV": {"r²SCAN+rVV10": -0.11, "HSE06-D3(BJ)": -0.08, "rev-vdW-DF2": -0.12, "RPBE": -0.15}, "agreement": "The slab's 3 methods with dispersion agree on the sign, and span 0.04 eV, or 36% of r²SCAN+rVV10's value. RPBE, without dispersion, has the same sign as r²SCAN+rVV10."}, {"quantity": "segregation energy to the third atomic layer", "definition": "As for the value before, at this site.", "eV": {"r²SCAN+rVV10": -0.01, "HSE06-D3(BJ)": -0.01, "rev-vdW-DF2": 0.0, "RPBE": 0.0}, "agreement": "The slab's 3 methods with dispersion span 0.01 eV."}, {"quantity": "segregation energy to the fourth atomic layer", "definition": "As for the value before, at this site.", "eV": {"r²SCAN+rVV10": 0.0, "HSE06-D3(BJ)": 0.0, "rev-vdW-DF2": -0.01, "RPBE": -0.01}, "agreement": "The slab's 3 methods with dispersion span 0.01 eV."}], "states": {"about": "All of these are r²SCAN+rVV10's, unless a key names another method. An atom's number is its place in the cell, and a bonded neighbour is any atom within about 1.3 times the sum of the covalent radii, which at a saddle can be a mere contact. A slab's gap and edges are those of the whole thin slab at its k-points, surface states and underside included, so they aren't the material's own. Those points omit Γ, so they can overstate even the slab's gap, and serve only to compare states. The dipole is the whole cell's, and is positive where its positive end is on top.", "each": [{"state": "In in the top atomic layer", "formula": "Ga₅₃InSb₅₄H₁₂", "forms_relaxed_by_dft": 1, "bonded_neighbours_Å": {"In8": "Sb20 2.78, Sb5 2.78, Sb4 2.78"}, "bader_charges_e": {"In8": 0.47}, "gap_eV": {"r²SCAN+rVV10": 1.16, "HSE06-D3(BJ)": 1.49}, "band_edges_from_the_vacuum_eV": {"r²SCAN+rVV10": {"highest_filled": -4.88, "lowest_empty": -3.72}, "HSE06-D3(BJ)": {"highest_filled": -5.01, "lowest_empty": -3.52}}, "dipole_e_Å": 0.03, "positions_Å": "Sb4 2.01 4.15 25.00; Sb5 6.62 4.15 25.00; In8 4.32 5.53 24.28; Sb20 4.32 7.61 22.43"}, {"state": "In in the second atomic layer", "formula": "Ga₅₃InSb₅₄H₁₂", "forms_relaxed_by_dft": 1, "bonded_neighbours_Å": {"In16": "Sb13 2.80, Sb14 2.80, Sb28 2.83, Sb4 2.84"}, "bader_charges_e": {"In16": 0.47}, "gap_eV": {"r²SCAN+rVV10": 1.12, "HSE06-D3(BJ)": 1.46}, "band_edges_from_the_vacuum_eV": {"r²SCAN+rVV10": {"highest_filled": -4.9, "lowest_empty": -3.78}, "HSE06-D3(BJ)": {"highest_filled": -5.02, "lowest_empty": -3.57}}, "dipole_e_Å": 0.02, "positions_Å": "Sb4 2.16 4.48 25.18; Sb13 -0.09 1.38 22.51; Sb14 4.40 1.38 22.51; In16 2.16 3.04 22.73; Sb28 2.16 4.53 20.32"}, {"state": "In in the third atomic layer", "formula": "Ga₅₃InSb₅₄H₁₂", "forms_relaxed_by_dft": 1, "bonded_neighbours_Å": {"In32": "Sb44 2.78, Sb29 2.78, Sb28 2.78, Sb20 2.80"}, "bader_charges_e": {"In32": 0.47}, "gap_eV": {"r²SCAN+rVV10": 1.14, "HSE06-D3(BJ)": 1.48}, "band_edges_from_the_vacuum_eV": {"r²SCAN+rVV10": {"highest_filled": -4.9, "lowest_empty": -3.75}, "HSE06-D3(BJ)": {"highest_filled": -5.02, "lowest_empty": -3.54}}, "dipole_e_Å": 0.01, "positions_Å": "Sb20 4.32 7.65 22.65; Sb28 2.06 4.39 20.39; Sb29 6.57 4.39 20.39; In32 4.32 6.02 20.37; Sb44 4.32 7.61 18.09"}, {"state": "In in the fourth atomic layer", "formula": "Ga₅₃InSb₅₄H₁₂", "forms_relaxed_by_dft": 1, "bonded_neighbours_Å": {"In40": "Sb38 2.78, Sb37 2.78, Sb28 2.78, Sb52 2.79"}, "bader_charges_e": {"In40": 0.49}, "gap_eV": {"r²SCAN+rVV10": 1.14, "HSE06-D3(BJ)": 1.47}, "band_edges_from_the_vacuum_eV": {"r²SCAN+rVV10": {"highest_filled": -4.9, "lowest_empty": -3.76}, "HSE06-D3(BJ)": {"highest_filled": -5.03, "lowest_empty": -3.55}}, "dipole_e_Å": 0.01, "positions_Å": "Sb28 2.16 4.55 20.50; Sb37 -0.10 1.35 18.18; Sb38 4.42 1.35 18.18; In40 2.16 2.96 18.21; Sb52 2.16 4.55 15.93"}, {"state": "In in the sixth atomic layer", "formula": "Ga₅₃InSb₅₄H₁₂", "forms_relaxed_by_dft": 1, "bonded_neighbours_Å": {"In64": "Sb61 2.78, Sb62 2.78, Sb76 2.78, Sb52 2.78"}, "bader_charges_e": {"In64": 0.49}, "gap_eV": {"r²SCAN+rVV10": 1.14, "HSE06-D3(BJ)": 1.47}, "band_edges_from_the_vacuum_eV": {"r²SCAN+rVV10": {"highest_filled": -4.9, "lowest_empty": -3.76}, "HSE06-D3(BJ)": {"highest_filled": -5.03, "lowest_empty": -3.55}}, "dipole_e_Å": 0.01, "positions_Å": "Sb52 2.16 4.56 16.16; Sb61 -0.10 1.35 13.89; Sb62 4.42 1.35 13.89; In64 2.16 2.96 13.87; Sb76 2.16 4.56 11.59"}]}, "run_times": ["r²SCAN+rVV10 relaxation in our DFT code, with the learned potential PET-MAD choosing the steps, 5 runs (120 atoms): 208 to 617 s each on 16 vCPUs (AMD EPYC, Intel Xeon).", "r²SCAN+rVV10 single point in our DFT code, with a search for lower electronic states, 5 runs (120 atoms): 275 to 1,114 s each on 16 vCPUs (AMD EPYC, Intel Xeon).", "rev-vdW-DF2 single point in our DFT code, with a search for lower electronic states, 5 runs (120 atoms): 390 to 740 s each on 16 vCPUs (AMD EPYC 9755, Intel Xeon).", "RPBE single point in our DFT code, with a search for lower electronic states, 5 runs (120 atoms): 248 to 681 s each on 16 vCPUs (AMD EPYC, Intel Xeon, Intel Xeon 6975P-C).", "HSE06-D3(BJ) single point in our DFT code, with a search for lower electronic states, 5 runs (120 atoms): 41 to 45 s each on one H100."]}